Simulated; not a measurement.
{"formula": "Tl4La3PuS8", "space_group": "R-3m", "property": "relaxed structure and formation energy", "method": {"name": "r²SCAN+rVV10", "program": "dft", "known_error": "On compounds of Pa to Cm in our tests, with or without rVV10, it missed over 50 measured formation enthalpies by 0.07 to 0.08 eV per atom and 147 volumes by 2.2% on average."}, "notes": ["A learned potential took the relaxation's first steps, and DFT finished it. No distortion of lower symmetry was looked for, except any that an order of spins or orbitals brings, so the crystal may be unstable against one.", "The values with spin–orbit coupling rest on a further run, with no atom moved and the spins started along c. All the others leave it out. With Pa to Cm we haven't tested the coupling's effect on the formation energy against measurement, and it can differ much between functionals and between programs.", "The hull is built from a list of measured and predicted phases of these elements, in the same method. Most of those were relaxed by a learned potential and then loosely by DFT, which in a few left the potential's cell as it was.", "In our tests the cohesive energies of Th to Cm missed by up to 1 eV per atom.", "Without spin–orbit coupling, which lowers free atoms of Tl, Pb, Bi and Po, the cohesive energy is too high.", "The density takes Pu's mass number as 244.", "A label such as Tl1 counts that element's sites, in the structure's order.", "Our list of phases has no other structure of this formula, so none was compared.", "A partly filled 5f shell has several states in r²SCAN, and a calculation can end in one that is up to 0.1 eV per atom above the lowest, with another gap and another ranking of the magnetic orders.", "The moments on plutonium are the spins alone, without the orbital moment, which opposes the spin and is usually as large or larger. The real moments on plutonium, and their order, may be quite different, or they may vanish. With five 5f electrons plutonium's real moment is about 1 μB at most, and with six it is zero, so a larger spin here doesn't mean a larger real moment.", "Plutonium has no stable isotope, so this crystal is radioactive.", "With spin–orbit coupling a gap in r²SCAN+rVV10 is usually too narrow, so it needn't be nearer the real one than the gap without.", "r²SCAN+rVV10 can choose the wrong magnetic order, or give one to a crystal that really has none."], "caution": "Some of these results are doubtful; see the notes after them.", "values": {"formation_energy_eV_per_atom": -1.679, "energy_above_hull_meV_per_atom": 10, "cohesive_energy_eV_per_atom": 4.83, "band_gap_eV": 0.94, "density_g_per_cm3": 6.35, "volume_Å3_per_atom": 28.37, "magnetic_order": "antiferromagnetic", "kind_of_order_is_decided_in_this_method": true, "net_moment_μB_per_formula_unit": 0.0, "formation_energy_with_spin_orbit_eV_per_atom": -1.636, "band_gap_with_spin_orbit_eV": 0.81, "dimensions_of_bonding": 3, "is_polar": false, "nearest_neighbours_Å": {"Pu–S": 2.82, "La–S": 2.88, "Tl–S": 3.24}, "neighbours": {"Tl1": "6 S at 3.30 Å [TlS₆ octahedron, angles 82 to 98°]", "Tl2": "6 S at 3.24 Å [TlS₆ octahedron, angles 79 to 101°]", "La": "6 S (2 at 2.88 and 4 at 2.89 Å) [LaS₆ octahedron, angles 84 to 96°]", "Pu": "6 S at 2.82 Å [PuS₆ octahedron, angles 86 to 94°]", "S1": "3 La at 2.88 Å and 3 Tl at 3.24 Å", "S2": "1 Pu at 2.82 Å, 2 La at 2.89 Å and 3 Tl (2 at 3.24 and 1 at 3.30 Å)"}, "lowest_mixture_of_other_formulas": [{"formula": "TlLa5S8", "space_group": "I-4", "share_of_atoms": 0.525, "formation_energy_eV_per_atom": -2.313, "structure_is_from": "the Materials Project"}, {"formula": "Tl3PuS3", "space_group": "P2_1/m", "share_of_atoms": 0.438, "formation_energy_eV_per_atom": -1.05, "structure_is_from": "Alexandria"}, {"formula": "Tl2S", "space_group": "P3", "share_of_atoms": 0.037, "formation_energy_eV_per_atom": -0.418, "structure_is_from": "the Materials Project"}], "energy_above_that_mixture_meV_per_atom": 10}, "structure": {"cell": {"a": 8.438, "c": 22.083}, "sites": [["Tl", "3a", 0, 0, 0], ["Tl", "9e", 0.5, 0, 0], ["La", "9d", 0.5, 0, 0.5], ["Pu", "3b", 0, 0, 0.5], ["S", "6c", 0, 0, 0.2365], ["S", "18h", 0.163, 0.837, 0.5686]], "relaxed_in": "r²SCAN+rVV10", "before_relaxation": {"source": "a calculated one from the Alexandria database", "space_group": "R-3m", "cell": {"a": 8.489, "c": 22.293}, "sites": [["Tl", "3a", 0, 0, 0], ["Tl", "9e", 0.5, 0, 0], ["La", "9d", 0.5, 0, 0.5], ["Pu", "3b", 0, 0, 0.5], ["S", "6c", 0, 0, 0.2352], ["S", "18h", 0.1623, 0.8377, 0.5672]]}}, "notes_on_the_results": {"notes": ["Through its 6 S, Tl1 shares edges with 6 Tl and 6 La, and corners with 6 Pu. Through its 6 S, Tl2 shares edges with 6 Tl, 4 La and 2 Pu, and corners with 6 La. Through its 6 S, La shares edges with 6 Tl, 4 La and 2 Pu, and corners with 6 Tl. Through its 6 S, Pu shares edges with 6 Tl and 6 La, and corners with 6 Tl.", "The formation energy is relative to hcp Tl, double hcp La, distorted δ-Pu (not its usual form, antiferromagnetic in r²SCAN+rVV10, unlike the real metal) and orthorhombic S₈.", "Whether the band gap is direct is left open, since the calculated cell, of 32 atoms, is nearly 8 copies of a smaller one, whose bands it folds together. r²SCAN puts the filled 5f levels of plutonium too high and the empty ones too low, so the real gap may be much wider than r²SCAN's.", "Spin–orbit coupling changes the gap by at most a third, and on average narrows the direct gaps by under a third of the least one, so the bands are taken not to be inverted by it. Its band edges weren't searched for again with spin–orbit coupling, so its gap with that may be too wide."]}, "run_times": {"relaxation_and_ground_state": ["The learned potential PET-OMat, first guess at the structure, which DFT may not use (16 atoms): 6 s on 4 vCPUs (AMD EPYC).", "r²SCAN+rVV10 single point (16 atoms, 25 k-points, spin-polarised): 80 s on 4 vCPUs (Intel Xeon).", "r²SCAN+rVV10 single point, 10 runs (spin-polarised): from 22 s (32 atoms, 50 k-points, light settings) to 3.1 min (32 atoms, 64 k-points, light settings) on 16 vCPUs, summing to 11 min.", "r²SCAN+rVV10 relaxation, 6 runs (spin-polarised): from 2.5 min (32 atoms, 24 k-points, 5 steps) to 6.4 min (32 atoms, 64 k-points, 2 steps) on 16 vCPUs, summing to 24 min.", "r²SCAN+rVV10 single point with band energies, 3 runs (32 atoms, spin-polarised): from 1.8 min (15 k-points, bands at 10 k-points) to 4.3 min (64 k-points, bands at 65 k-points) on 16 vCPUs (Intel Xeon), summing to 10 min.", "r²SCAN+rVV10+SOC single point with band energies (32 atoms, 15 k-points, bands at 10 k-points): 25 min on 16 vCPUs (Intel Xeon).", "Together these used 19 vCPU-hours."]}}